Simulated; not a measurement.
{"formula": "Pd12Bi3Sb", "space_group": "P4/mmm", "property": "optical response and colour of a metal", "method": {"name": "r²SCAN", "program": "dft", "known_error": "In our tests on 21 metals, its reflectance near 633 nm missed the measured one by 4 percentage points in the median, but by 19 to 28 in copper, TiN and AuAl₂, and in an earlier test by 38 in VN."}, "notes": ["The spectrum is that of independent particles, without local fields or spin–orbit coupling. The free electrons' damping isn't calculated, but taken as 0.1 eV. The transitions between bands are smeared by 0.1 eV, and their lifetimes, which would smooth peaks and dips, are left out.", "A reflectance is a flat surface's at normal incidence, and the colour is that of its mirror reflection in daylight. They and ε are means over polarisations. The film is free-standing and has that mean ε, and the sunlight is AM1.5G. The sphere is far smaller than the wavelength, and a value for a range is a mean over photon energy.", "The lowest plasmon is taken as the first energy at which ε₁ rises through zero with an ε₂ under 2, or under 5 if that zero is sharp. The strongest peak of energy loss can lie far higher. Over 8 eV ε₁ often grazes zero, so the plasmon can be many eV wide, and another zero could have counted. Its energy hasn't been tested against measurement."], "values": {"unscreened_plasma_energy_of_free_electrons_eV": 4.2, "least_unscreened_plasma_energy_over_polarisations_eV": 3.96, "polarisation_of_plasmon_and_onset": "none, as they are those of the mean ε", "lowest_plasmon_eV": 13.39, "interband_onset_eV": null, "reflectance_percent": {"450 nm": 63, "550 nm": 65, "633 nm": 66, "650 nm": 66}, "permittivity_at_633_nm": {"ε1": -7.1, "ε2": 35}, "interband_ε2": {"0.5 eV": 39, "0.75 eV": 20, "1 eV": 22, "1.25 eV": 19, "1.5 eV": 29, "2 eV": 33, "3 eV": 11, "5 eV": 7.4}, "plasmonic_quality_−ε1/ε2_at_633_nm": 0.2, "colour_CIELAB": {"L*": 84, "a*": 0, "b*": 2, "C*": 2}, "sunlight_absorbed_by_an_opaque_piece_percent": 39, "daylight_through_a_10_nm_film_percent": 16, "width_of_hyperbolic_range_eV": 0.0, "absorption_of_a_small_sphere_in_water_um2_per_um3": {"400 to 700 nm": 13, "700 to 1350 nm": 4.1}, "mean_interband_ε2_from_800_to_2500_nm": 23}, "structure": {"cell": {"a": 4.084, "c": 16.333}, "sites": [["Pd", "1a", 0, 0, 0], ["Pd", "1b", 0, 0, 0.5], ["Pd", "2g", 0, 0, 0.2535], ["Pd", "4i", 0, 0.5, 0.1263], ["Pd", "4i", 0, 0.5, 0.3811], ["Bi", "1c", 0.5, 0.5, 0], ["Bi", "2h", 0.5, 0.5, 0.2528], ["Sb", "1d", 0.5, 0.5, 0.5]], "relaxed_in": "r²SCAN", "starting_structure": "a calculated one from the Alexandria database"}, "ground_state": {"method": "r²SCAN", "program": "dft", "energy_above_hull_meV_per_atom": 42, "magnetic_order": "none"}, "notes_on_the_results": {"notes": ["The free electrons' plasma energy is 4.20 eV (4.3 across c and 4.0 along c). The mean ε₁ first rises through zero at 1.00 eV, but with an ε₂ of 24 that is too damped to count as a plasmon. The lowest zero that is sharp, or has little loss, is the plasmon at 13.39 eV.", "Up to 8 eV, the mean ε₂ of the transitions between bands has a local peak of 45 at 1.8 eV. It is already over 1 at 0.3 eV, the lowest energy that is looked at, so no onset is given. A clear window, in which it stays under 1 just above the plasmon, is looked for only where the plasmon lies under 5 eV.", "The absorption of a small sphere of it in water has no strong, clear peak between 0.5 and 5 eV, but rises to 63 μm² per μm³ by 5 eV. The sphere's plasmon needs ε₁ near −3.5 and a small ε₂."]}, "run_times": {"this_property": ["r²SCAN single point with independent-particle optics (16 atoms, 256 k-points, 128-point k-mesh for the optics, 285 bands, k·p interpolation between the k-points): 6.5 min on 4 vCPUs (Intel Xeon)."]}}